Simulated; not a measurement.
{"formula": "C6H6Cl3N3O2", "space_group": "P2_1/c", "property": "relaxed structure and formation energy", "method": {"name": "r²SCAN+rVV10", "program": "dft", "known_error": "On molecular and organic crystals with hydrogen in our tests, none with a Hubbard U, it put 14 formation energies 0.1 eV per atom below their measured enthalpies, and made volumes 5% too small, on average. Its competing phases and elements may have used any of our builds. Put on one zero, their energies agreed within 0.13 meV per atom in nine of ten, but about one magnetic run in fifty ended in another state."}, "notes": ["The hull is built from a list of measured and predicted phases of these elements, in the same method. Most of those were relaxed by a learned potential and then loosely by DFT, which in a few left the potential's cell as it was.", "The formation energy leaves out zero-point energy, which matters with so much hydrogen, and in our tests those of compounds rich in N–H bonds lay 0.06 to 0.19 eV per atom below their measured enthalpies.", "The cohesive energy is relative to free atoms, and not to free molecules.", "An organic compound can lie far above the hull and still keep, since its bonds change only over high barriers.", "The groups are judged by their atoms' distances, and leave out bonds to metals.", "A label such as C1 counts that element's sites, in the structure's order.", "The formation energy is relative to graphite, H₂ molecules, O₂ molecules, N₂ molecules and Cl₂ molecules.", "Our list of phases has no other structure of this formula, so none was compared.", "In a crystal of molecules, the gap in r²SCAN+rVV10 was typically 35 to 45% narrower than by G₀W₀ in our tests."], "values": {"formation_energy_eV_per_atom": -0.336, "energy_above_hull_meV_per_atom": 223, "cohesive_energy_eV_per_atom": 4.55, "band_gap_eV": 3.45, "gap_is_direct": false, "least_direct_gap_eV": 3.48, "density_g_per_cm3": 1.81, "volume_Å3_per_atom": 11.86, "magnetic_order": "none", "covalent_groups_of_non_metals_per_formula_unit": {"C2Cl3O2": 1, "C4H6N3": 1}, "dimensions_of_bonding": 0, "is_polar": false, "nearest_neighbours_Å": {"H–N": 1.01, "C–H": 1.08, "C–O": 1.24, "C–N": 1.32, "C–C": 1.37, "C–Cl": 1.77}, "neighbours": {"C1": "2 O at 1.24 and 1.25 Å (129° apart) and 1 C at 1.58 Å", "C2 and C5": "1 H at 1.08 to 1.09 Å, 1 N at 1.32 to 1.35 Å and 1 C at 1.37 to 1.40 Å (N–C–C 119 to 124°)", "C3": "3 N (1 at 1.32, 1 at 1.34 and 1 at 1.37 Å)", "C4": "1 H at 1.08 Å and 2 C at 1.37 and 1.40 Å (C–C–C 117°)", "C6": "1 C at 1.58 Å and 3 Cl (1 at 1.77 and 2 at 1.78 Å)", "H1 and H2": "1 N at 1.03 to 1.05 Å, facing 1 O at 1.69 to 1.74 Å (N–H···O 174 to 177°)", "H3, H5 and H6": "1 C at 1.08 to 1.09 Å", "H4": "1 N at 1.01 Å, facing 1 O at 2.18 Å (N–H···O 134°)", "O1 and O2": "1 C at 1.24 to 1.25 Å", "N1": "2 H at 1.01 and 1.03 Å (118° apart) and 1 C at 1.32 Å", "N2": "1 H at 1.05 Å and 2 C at 1.35 and 1.37 Å (C–N–C 121°)", "N3": "2 C at 1.32 and 1.34 Å (117° apart)", "Cl1, Cl2 and Cl3": "1 C at 1.77 to 1.78 Å"}, "lowest_mixture_of_other_formulas": [{"formula": "NH4Cl", "space_group": "P-43m", "share_of_atoms": 0.45, "formation_energy_eV_per_atom": -0.706, "structure_is_from": "the Materials Project"}, {"formula": "C", "share_of_atoms": 0.225}, {"formula": "CO2", "space_group": "Pa-3", "share_of_atoms": 0.15, "formation_energy_eV_per_atom": -1.384, "structure_is_from": "the Materials Project"}, {"formula": "C2Cl6", "space_group": "Pnma", "share_of_atoms": 0.1, "formation_energy_eV_per_atom": -0.301, "structure_is_from": "the Materials Project"}, {"formula": "N2", "space_group": "P4_2/mnm", "share_of_atoms": 0.075, "formation_energy_eV_per_atom": -0.047, "structure_is_from": "the Materials Project"}], "energy_above_that_mixture_meV_per_atom": 223}, "measured": ["Measured at 298 K: a = 8.468 Å, b = 11.297 Å, c = 10.957 Å and β = 102.31° (Hu et al., Acta Crystallographica E, 2002; COD 2201713). The relaxed volume is 7.3% smaller. In the measured cell, the relaxed fractional coordinates put every atom but H within 0.17 Å of its measured place, and every H within 0.33 Å. A measured place of H is often rough, above all where it was found with X-rays, which hardly see H and put it too near the atom that it is bonded to.", "Measured: volume 12.80 Å³/atom (298 K, diffraction)."], "structure": {"cell": {"a": 8.243, "b": 11.164, "c": 10.635, "beta": 104.19}, "sites": [["C", "4e", 0.1585, 0.0989, 0.1918], ["C", "4e", 0.1625, 0.7434, 0.051], ["C", "4e", 0.1746, 0.5377, 0.1042], ["C", "4e", 0.264, 0.723, 0.9689], ["C", "4e", 0.3206, 0.6055, 0.9622], ["C", "4e", 0.3211, 0.1208, 0.1421], ["H", "4e", 0.0401, 0.6663, 0.1799], ["H", "4e", 0.0426, 0.0335, 0.7275], ["H", "4e", 0.116, 0.6692, 0.5697], ["H", "4e", 0.1641, 0.1342, 0.6629], ["H", "4e", 0.3019, 0.7047, 0.4149], ["H", "4e", 0.4062, 0.5848, 0.9022], ["O", "4e", 0.0976, 0.1915, 0.2282], ["O", "4e", 0.1066, 0.5055, 0.6856], ["N", "4e", 0.1217, 0.0497, 0.6679], ["N", "4e", 0.1196, 0.6513, 0.1179], ["N", "4e", 0.2784, 0.5147, 0.0275], ["Cl", "4e", 0.2559, 0.1769, 0.9804], ["Cl", "4e", 0.4518, 0.2295, 0.2405], ["Cl", "4e", 0.4404, 0.5112, 0.6446]], "relaxed_in": "r²SCAN+rVV10", "before_relaxation": {"source": "a measured one from the Crystallography Open Database", "space_group": "P2_1/c", "cell": {"a": 8.468, "b": 11.297, "c": 10.957, "beta": 102.31}, "sites": [["C", "4e", 0.1624, 0.1015, 0.1927], ["C", "4e", 0.1631, 0.7439, 0.0622], ["C", "4e", 0.1697, 0.5404, 0.1094], ["C", "4e", 0.2649, 0.7245, 0.9837], ["C", "4e", 0.3186, 0.6093, 0.9758], ["C", "4e", 0.3195, 0.1246, 0.1431], ["H", "4e", 0.053, 0.664, 0.173], ["H", "4e", 0.059, 0.031, 0.722], ["H", "4e", 0.1256, 0.6801, 0.5726], ["H", "4e", 0.157, 0.115, 0.667], ["H", "4e", 0.2971, 0.7145, 0.4374], ["H", "4e", 0.3911, 0.5952, 0.9246], ["O", "4e", 0.0992, 0.1922, 0.2269], ["O", "4e", 0.1186, 0.5019, 0.6939], ["N", "4e", 0.1173, 0.0467, 0.6698], ["N", "4e", 0.1172, 0.6523, 0.1248], ["N", "4e", 0.2738, 0.5181, 0.036], ["Cl", "4e", 0.2626, 0.1754, 0.9881], ["Cl", "4e", 0.4403, 0.2354, 0.2322], ["Cl", "4e", 0.4414, 0.5017, 0.6497]]}}, "notes_on_the_results": {"notes": ["DFT reaches this structure both by itself and after a learned potential has taken the relaxation's first steps. No distortion of lower symmetry was looked for, except any that an order of spins or orbitals brings, so the crystal may be unstable against one.", "Its volume ends 7% smaller than in the measured structure from which it began. The calculation leaves out thermal and zero-point expansion.", "The strongest bonds, judged by their lengths, form separate C₄H₆N₃ and C₂O₂Cl₃ groups, and the shortest contact between those is H–O at 1.69 Å. Between atoms other than H it is O–N at 2.74 Å.", "No moments survive from a start with parallel spins.", "The band gap is indirect, from the zone-boundary point k = (0.5, 0, 0) to Γ. The least direct gap lies at the zone-boundary point k = (0.5, 0, 0). Here k is in the reciprocal axes of the conventional cell."]}, "run_times": {"relaxation_and_ground_state": ["The learned potential PET-MAD, first guess at the structure, which DFT may not use (80 atoms): 30 s on 4 vCPUs (AMD EPYC).", "r²SCAN+rVV10 single point, 2 runs (80 atoms, 12 k-points, spin-polarised): 23 to 25 s each on 16 vCPUs (Intel Xeon).", "r²SCAN+rVV10 relaxation, 5 runs (80 atoms): from 19 s (12 k-points, 2 steps) to 87 s (12 k-points, 15 steps) on 16 vCPUs (Intel Xeon), summing to 4.2 min.", "r²SCAN+rVV10 single point with band energies, 2 runs (80 atoms, 12 k-points): 27 s (bands at 27 k-points) and 55 s (bands at 56 k-points) on 16 vCPUs (Intel Xeon).", "Together these used 1.7 vCPU-hours."]}}